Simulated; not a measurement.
{"material": "amorphous Mg₀.₇La₀.₃O₁.₁₅ on GaN", "family": "amorphous insulators on GaN and silicon carbide", "design": {"channel": "GaN", "host": "Mg", "guest": "La", "share": 0.3, "nitrogen": 0}, "what": "one periodic stack of amorphous Mg₀.₇La₀.₃O₁.₁₅ and GaN(0001), with two interfaces", "formula": "Ga120La16Mg38H18N120O71", "method": "Quenched from the melt with the learned potential PET-MAD, and partly relaxed in r²SCAN with the channel's inner planes held. The barriers use this stack's line-up, HSE06 edges for the channel, and dielectric-dependent PBE0 edges for the vibrating glass. The channel is two mirrored halves, whose backs are capped with hydrogen and face each other across a gap.", "check_against_measurements": {"summary": "Barriers for holes were compared with 18 photoemission values from three groups, mostly of simple oxides on GaN. A change of insulator within one group's values was 0.63 eV off, against 1.03 eV for predicting no change, but among the metal oxides alone it was hardly better than predicting no change. Barriers for electrons failed the same check (1.6 eV off, no better than no change), and oxynitrides, the interface's own dipole and the other properties are unchecked.", "properties": {"barrier for holes": {"bar": "missed, with an error in a change of 0.63 eV, where 0.5 was allowed and predicting no change gives 1.03", "least_change_taken_as_resolved": "0.65 eV"}}, "failed": {"barrier for electrons": "an error in a change of 1.63 eV, against a bar of 0.50 and 1.60 for predicting no change"}}, "known_limit": "Against 12 measured cases on GaN and SiC, ten of this method's conduction edges were within about 0.8 eV, as often high as low. MgO's was about 3 eV too low, and that of an oxide of Al and Ti 1.5 eV too high. So a change in the barrier for electrons between insulators was no better than predicting none.", "caveats": ["By our own rule, a cell is partly crystallised if its cations' strongest Bragg peak is over half a perfect crystal's. Glassy ones have 0.15 to 0.4 of it, and some lie between.", "The hybrid's gaps of these glasses can miss those of real films by about 2 eV either way. Silica's is 9.9 eV against a measured 8.9 (Afanas'ev and Stesmans, 2000), and MgO's barriers on GaN are 2.3 eV for holes and 0.1 for electrons, against a measured 1.2 and 2.8 (Supardan and colleagues, 2019)."], "why_null": "On GaN, this method put the conduction edge about 3 eV too low for MgO, and 1.5 eV too high for an oxide of Al and Ti, so it gives no barrier for electrons for insulators like those.", "against_photoemission": "This very pair wasn't compared. In the check's MgO on GaN, the insulator's conduction edge over the channel's valence edge is 2.91 eV below one group's measured value, and the barrier for holes is 1.12 eV above one group's measured value. This design may miss by another amount.", "quench_ps": 13.8, "partly_crystallised": false, "strongest_bragg_peak_of_the_cations": 0.303, "barriers_ev": {"electrons": null, "holes": 1.288}, "r2scan_gap_at_one_k_point_ev": 2.357, "largest_force_left_ev_angstrom": 0.086, "structure_from_learned_potential": {"lattice_angstrom": [[9.567, 5.524, 0.0], [-9.567, 5.524, 0.0], [0.0, 0.0, 46.595]], "sites_fractional": [["Ga", 0.0033, 0.5018, 0.6006], ["Ga", 0.1682, 0.8327, 0.6013], ["Ga", 0.0019, 0.0043, 0.6002], ["Ga", 0.1655, 0.3318, 0.6028], ["Ga", 0.3303, 0.6663, 0.602], ["Ga", 0.3342, 0.1663, 0.6041], ["Ga", 0.5058, 0.5045, 0.6043], ["Ga", 0.6625, 0.8317, 0.5992], ["Ga", 0.5031, 0.0035, 0.6022], ["Ga", 0.6667, 0.3344, 0.6034], ["Ga", 0.8374, 0.6705, 0.602], ["Ga", 0.8318, 0.1676, 0.6025], ["N", 0.1676, 0.6673, 0.5871], ["N", 0.3351, 0.0019, 0.5889], ["N", 0.1707, 0.1694, 0.5884], ["N", 0.3361, 0.5002, 0.5899], ["N", 0.496, 0.8333, 0.5877], ["N", 0.5001, 0.3354, 0.5901], ["N", 0.6689, 0.6659, 0.5881], ["N", 0.8317, 0.0012, 0.5879], ["N", 0.6672, 0.1699, 0.5883], ["N", 0.8339, 0.5016, 0.5889], ["N", 0.0021, 0.8356, 0.5881], ["N", 0.0001, 0.3324, 0.5883], ["Ga", 0.167, 0.6668, 0.5458], ["Ga", 0.3338, 0.0008, 0.5468], ["Ga", 0.1681, 0.1675, 0.5465], ["Ga", 0.334, 0.4999, 0.5472], ["Ga", 0.4988, 0.8334, 0.5461], ["Ga", 0.4999, 0.3335, 0.5474], ["Ga", 0.6667, 0.6657, 0.5462], ["Ga", 0.8333, 0.0007, 0.5461], ["Ga", 0.6668, 0.1673, 0.5466], ["Ga", 0.833, 0.4999, 0.5466], ["Ga", 0.0003, 0.8333, 0.5462], ["Ga", 0.0, 0.3328, 0.5464], ["N", 0.0, 0.5, 0.5327], ["N", 0.1667, 0.8333, 0.5327], ["N", 0.0, 0.0, 0.5327], ["N", 0.1667, 0.3333, 0.5327], ["N", 0.3333, 0.6667, 0.5327], ["N", 0.3333, 0.1667, 0.5327], ["N", 0.5, 0.5, 0.5327], ["N", 0.6667, 0.8333, 0.5327], ["N", 0.5, 0.0, 0.5327], ["N", 0.6667, 0.3333, 0.5327], ["N", 0.8333, 0.6667, 0.5327], ["N", 0.8333, 0.1667, 0.5327], ["Ga", 0.0, 0.5, 0.4907], ["Ga", 0.1667, 0.8333, 0.4907], ["Ga", 0.0, 0.0, 0.4907], ["Ga", 0.1667, 0.3333, 0.4907], ["Ga", 0.3333, 0.6667, 0.4907], ["Ga", 0.3333, 0.1667, 0.4907], ["Ga", 0.5, 0.5, 0.4907], ["Ga", 0.6667, 0.8333, 0.4907], ["Ga", 0.5, 0.0, 0.4907], ["Ga", 0.6667, 0.3333, 0.4907], ["Ga", 0.8333, 0.6667, 0.4907], ["Ga", 0.8333, 0.1667, 0.4907], ["N", 0.1667, 0.6667, 0.4769], ["N", 0.3333, 1.0, 0.4769], ["N", 0.1667, 0.1667, 0.4769], ["N", 0.3333, 0.5, 0.4769], ["N", 0.5, 0.8333, 0.4769], ["N", 0.5, 0.3333, 0.4769], ["N", 0.6667, 0.6667, 0.4769], ["N", 0.8333, 1.0, 0.4769], ["N", 0.6667, 0.1667, 0.4769], ["N", 0.8333, 0.5, 0.4769], ["N", 0.0, 0.8333, 0.4769], ["N", 1.0, 0.3333, 0.4769], ["Ga", 0.1667, 0.6667, 0.4349], ["Ga", 0.3333, 1.0, 0.4349], ["Ga", 0.1667, 0.1667, 0.4349], ["Ga", 0.3333, 0.5, 0.4349], ["Ga", 0.5, 0.8333, 0.4349], ["Ga", 0.5, 0.3333, 0.4349], ["Ga", 0.6667, 0.6667, 0.4349], ["Ga", 0.8333, 1.0, 0.4349], ["Ga", 0.6667, 0.1667, 0.4349], ["Ga", 0.8333, 0.5, 0.4349], ["Ga", 0.0, 0.8333, 0.4349], ["Ga", 1.0, 0.3333, 0.4349], ["N", 0.0, 0.5, 0.4212], ["N", 0.1667, 0.8333, 0.4212], ["N", 0.0, 0.0, 0.4212], ["N", 0.1667, 0.3333, 0.4212], ["N", 0.3333, 0.6667, 0.4212], ["N", 0.3333, 0.1667, 0.4212], ["N", 0.5, 0.5, 0.4212], ["N", 0.6667, 0.8333, 0.4212], ["N", 0.5, 0.0, 0.4212], ["N", 0.6667, 0.3333, 0.4212], ["N", 0.8333, 0.6667, 0.4212], ["N", 0.8333, 0.1667, 0.4212], ["Ga", 0.0, 0.5, 0.3792], ["Ga", 0.1667, 0.8333, 0.3792], ["Ga", 0.0, 0.0, 0.3792], ["Ga", 0.1667, 0.3333, 0.3792], ["Ga", 0.3333, 0.6667, 0.3792], ["Ga", 0.3333, 0.1667, 0.3792], ["Ga", 0.5, 0.5, 0.3792], ["Ga", 0.6667, 0.8333, 0.3792], ["Ga", 0.5, 0.0, 0.3792], ["Ga", 0.6667, 0.3333, 0.3792], ["Ga", 0.8333, 0.6667, 0.3792], ["Ga", 0.8333, 0.1667, 0.3792], ["N", 0.1667, 0.6667, 0.3655], ["N", 0.3333, 1.0, 0.3655], ["N", 0.1667, 0.1667, 0.3655], ["N", 0.3333, 0.5, 0.3655], ["N", 0.5, 0.8333, 0.3655], ["N", 0.5, 0.3333, 0.3655], ["N", 0.6667, 0.6667, 0.3655], ["N", 0.8333, 1.0, 0.3655], ["N", 0.6667, 0.1667, 0.3655], ["N", 0.8333, 0.5, 0.3655], ["N", 0.0, 0.8333, 0.3655], ["N", 1.0, 0.3333, 0.3655], ["H", 0.3333, 1.0, 0.3436], ["H", 0.1667, 0.1667, 0.3436], ["H", 0.3333, 0.5, 0.3436], ["H", 0.5, 0.8333, 0.3436], ["H", 0.6667, 0.6667, 0.3436], ["H", 0.6667, 0.1667, 0.3436], ["H", 0.8333, 0.5, 0.3436], ["H", 0.0, 0.8333, 0.3436], ["H", 1.0, 0.3333, 0.3436], ["Ga", 0.9944, 0.4918, 0.0104], ["Ga", 0.1655, 0.8354, 0.9998], ["Ga", 0.9949, 0.9921, 0.0007], ["Ga", 0.1663, 0.329, 0.9984], ["Ga", 0.3247, 0.6567, 0.0014], ["Ga", 0.33, 0.1631, 0.9975], ["Ga", 0.4996, 0.4977, 0.9997], ["Ga", 0.6623, 0.8291, 0.9997], ["Ga", 0.4968, 0.997, 0.9982], ["Ga", 0.6573, 0.3204, 0.0003], ["Ga", 0.8294, 0.6569, 0.9999], ["Ga", 0.8287, 0.16, 0.9996], ["N", 0.16, 0.6641, 0.0144], ["N", 0.3325, 0.9983, 0.0134], ["N", 0.1625, 0.161, 0.0131], ["N", 0.3301, 0.4931, 0.014], ["N", 0.4937, 0.8276, 0.0132], ["N", 0.4947, 0.3279, 0.0136], ["N", 0.6663, 0.664, 0.0139], ["N", 0.83, 0.9956, 0.0139], ["N", 0.6635, 0.1588, 0.0141], ["N", 0.8257, 0.4901, 0.0145], ["N", 0.9948, 0.8258, 0.014], ["N", 0.9985, 0.3266, 0.0143], ["Ga", 0.1686, 0.6694, 0.057], ["Ga", 0.3343, 0.001, 0.0551], ["Ga", 0.167, 0.166, 0.055], ["Ga", 0.3332, 0.4986, 0.0556], ["Ga", 0.5001, 0.8338, 0.0552], ["Ga", 0.4983, 0.3322, 0.0553], ["Ga", 0.6663, 0.6667, 0.0555], ["Ga", 0.8328, 0.999, 0.0556], ["Ga", 0.666, 0.1651, 0.0556], ["Ga", 0.8296, 0.4992, 0.057], ["Ga", 0.9994, 0.8326, 0.0557], ["Ga", 0.0003, 0.3293, 0.0568], ["N", 0.0, 0.5, 0.0695], ["N", 0.1667, 0.8333, 0.0695], ["N", 0.0, 0.0, 0.0695], ["N", 0.1667, 0.3333, 0.0695], ["N", 0.3333, 0.6667, 0.0695], ["N", 0.3333, 0.1667, 0.0695], ["N", 0.5, 0.5, 0.0695], ["N", 0.6667, 0.8333, 0.0695], ["N", 0.5, 0.0, 0.0695], ["N", 0.6667, 0.3333, 0.0695], ["N", 0.8333, 0.6667, 0.0695], ["N", 0.8333, 0.1667, 0.0695], ["Ga", 0.0, 0.5, 0.1115], ["Ga", 0.1667, 0.8333, 0.1115], ["Ga", 0.0, 0.0, 0.1115], ["Ga", 0.1667, 0.3333, 0.1115], ["Ga", 0.3333, 0.6667, 0.1115], ["Ga", 0.3333, 0.1667, 0.1115], ["Ga", 0.5, 0.5, 0.1115], ["Ga", 0.6667, 0.8333, 0.1115], ["Ga", 0.5, 0.0, 0.1115], ["Ga", 0.6667, 0.3333, 0.1115], ["Ga", 0.8333, 0.6667, 0.1115], ["Ga", 0.8333, 0.1667, 0.1115], ["N", 0.1667, 0.6667, 0.1252], ["N", 0.3333, 1.0, 0.1252], ["N", 0.1667, 0.1667, 0.1252], ["N", 0.3333, 0.5, 0.1252], ["N", 0.5, 0.8333, 0.1252], ["N", 0.5, 0.3333, 0.1252], ["N", 0.6667, 0.6667, 0.1252], ["N", 0.8333, 1.0, 0.1252], ["N", 0.6667, 0.1667, 0.1252], ["N", 0.8333, 0.5, 0.1252], ["N", 0.0, 0.8333, 0.1252], ["N", 1.0, 0.3333, 0.1252], ["Ga", 0.1667, 0.6667, 0.1672], ["Ga", 0.3333, 1.0, 0.1672], ["Ga", 0.1667, 0.1667, 0.1672], ["Ga", 0.3333, 0.5, 0.1672], ["Ga", 0.5, 0.8333, 0.1672], ["Ga", 0.5, 0.3333, 0.1672], ["Ga", 0.6667, 0.6667, 0.1672], ["Ga", 0.8333, 1.0, 0.1672], ["Ga", 0.6667, 0.1667, 0.1672], ["Ga", 0.8333, 0.5, 0.1672], ["Ga", 0.0, 0.8333, 0.1672], ["Ga", 1.0, 0.3333, 0.1672], ["N", 0.0, 0.5, 0.181], ["N", 0.1667, 0.8333, 0.181], ["N", 0.0, 0.0, 0.181], ["N", 0.1667, 0.3333, 0.181], ["N", 0.3333, 0.6667, 0.181], ["N", 0.3333, 0.1667, 0.181], ["N", 0.5, 0.5, 0.181], ["N", 0.6667, 0.8333, 0.181], ["N", 0.5, 0.0, 0.181], ["N", 0.6667, 0.3333, 0.181], ["N", 0.8333, 0.6667, 0.181], ["N", 0.8333, 0.1667, 0.181], ["Ga", 0.0, 0.5, 0.223], ["Ga", 0.1667, 0.8333, 0.223], ["Ga", 0.0, 0.0, 0.223], ["Ga", 0.1667, 0.3333, 0.223], ["Ga", 0.3333, 0.6667, 0.223], ["Ga", 0.3333, 0.1667, 0.223], ["Ga", 0.5, 0.5, 0.223], ["Ga", 0.6667, 0.8333, 0.223], ["Ga", 0.5, 0.0, 0.223], ["Ga", 0.6667, 0.3333, 0.223], ["Ga", 0.8333, 0.6667, 0.223], ["Ga", 0.8333, 0.1667, 0.223], ["N", 0.1667, 0.6667, 0.2367], ["N", 0.3333, 1.0, 0.2367], ["N", 0.1667, 0.1667, 0.2367], ["N", 0.3333, 0.5, 0.2367], ["N", 0.5, 0.8333, 0.2367], ["N", 0.5, 0.3333, 0.2367], ["N", 0.6667, 0.6667, 0.2367], ["N", 0.8333, 1.0, 0.2367], ["N", 0.6667, 0.1667, 0.2367], ["N", 0.8333, 0.5, 0.2367], ["N", 0.0, 0.8333, 0.2367], ["N", 1.0, 0.3333, 0.2367], ["H", 0.3333, 1.0, 0.2586], ["H", 0.1667, 0.1667, 0.2586], ["H", 0.3333, 0.5, 0.2586], ["H", 0.5, 0.8333, 0.2586], ["H", 0.6667, 0.6667, 0.2586], ["H", 0.6667, 0.1667, 0.2586], ["H", 0.8333, 0.5, 0.2586], ["H", 0.0, 0.8333, 0.2586], ["H", 1.0, 0.3333, 0.2586], ["O", 0.5126, 0.8277, 0.6887], ["O", 0.1574, 0.3218, 0.9592], ["O", 0.9874, 0.3363, 0.6884], ["O", 0.8272, 0.9796, 0.6824], ["Mg", 0.1331, 0.1487, 0.8815], ["O", 0.7014, 0.9984, 0.7579], ["Mg", 0.6702, 0.9831, 0.659], ["La", 0.6699, 0.633, 0.8326], ["O", 0.7054, 0.9283, 0.8559], ["O", 0.202, 0.0277, 0.8977], ["O", 0.8717, 0.4208, 0.9176], ["O", 0.8213, 0.1683, 0.6424], ["O", 0.9735, 0.1277, 0.9044], ["O", 0.8053, 0.7987, 0.9068], ["Mg", 0.16, 0.1806, 0.8107], ["O", 0.8357, 0.1367, 0.8119], ["Mg", 0.351, 0.8445, 0.6587], ["Mg", 0.4908, 0.313, 0.8143], ["O", 0.2827, 0.3823, 0.7479], ["O", 0.9969, 0.0081, 0.6396], ["O", 0.599, 0.2009, 0.793], ["O", 0.4611, 0.3071, 0.7112], ["O", 0.0451, 0.7455, 0.7551], ["La", 0.6916, 0.9297, 0.9031], ["Mg", 0.1484, 0.987, 0.942], ["O", 0.0466, 0.0757, 0.7756], ["O", 0.4567, 0.7454, 0.9101], ["Mg", 0.6478, 0.4626, 0.9435], ["La", 0.693, 0.8594, 0.72], ["Mg", 0.0176, 0.5567, 0.7637], ["Mg", 0.809, 0.7951, 0.9478], ["O", 0.6867, 0.502, 0.8655], ["O", 0.9555, 0.4821, 0.8009], ["Mg", 0.4844, 0.6777, 0.6608], ["O", 0.8389, 0.4867, 0.6869], ["O", 0.6473, 0.3034, 0.9615], ["Mg", 0.8561, 0.3524, 0.6592], ["O", 0.5447, 0.3447, 0.9098], ["O", 0.6504, 0.8187, 0.6386], ["La", 0.0122, 0.8508, 0.7951], ["Mg", 0.1629, 0.4165, 0.7744], ["O", 0.8466, 0.1715, 0.9606], ["O", 0.5014, 0.9908, 0.9586], ["O", 0.3244, 0.1851, 0.7928], ["O", 0.3005, 0.6452, 0.9627], ["O", 0.1702, 0.531, 0.9104], ["O", 0.3349, 0.9647, 0.6898], ["O", 0.6438, 0.4802, 0.7937], ["La", 0.9762, 0.8145, 0.8796], ["O", 0.7272, 0.6562, 0.7116], ["O", 0.3152, 0.1429, 0.9584], ["O", 0.2296, 0.9073, 0.8193], ["O", 0.1688, 0.8183, 0.6409], ["Mg", 0.6088, 0.8437, 0.7852], ["O", 0.5103, 0.502, 0.9607], ["La", 0.0624, 0.6153, 0.9407], ["Mg", 0.9789, 0.164, 0.6651], ["Mg", 0.9558, 0.3269, 0.8197], ["Mg", 0.321, 0.7958, 0.8298], ["O", 0.2946, 0.5142, 0.6942], ["O", 0.5288, 0.5253, 0.6461], ["Mg", 0.3896, 0.0383, 0.7941], ["Mg", 0.2831, 0.7176, 0.8873], ["Mg", 0.9961, 0.1502, 0.9458], ["O", 0.9821, 0.9759, 0.9602], ["O", 0.1566, 0.8355, 0.9605], ["Mg", 0.8944, 0.6336, 0.7183], ["Mg", 0.4718, 0.8061, 0.9499], ["Mg", 0.5968, 0.1015, 0.7545], ["O", 0.1418, 0.3486, 0.8141], ["O", 0.675, 0.3443, 0.6433], ["O", 0.9849, 0.3103, 0.7511], ["O", 0.8489, 0.6876, 0.643], ["O", 0.5342, 0.6813, 0.7544], ["O", 0.8239, 0.634, 0.9603], ["O", 0.7804, 0.8369, 0.8017], ["O", 0.8746, 0.3707, 0.8542], ["O", 0.2616, 0.3511, 0.8811], ["O", 0.486, 0.9002, 0.8058], ["La", 0.2539, 0.8099, 0.7286], ["O", 0.6576, 0.8277, 0.96], ["La", 0.449, 0.1147, 0.9229], ["Mg", 0.8925, 0.1239, 0.7716], ["O", 0.139, 0.1738, 0.6995], ["La", 0.621, 0.0826, 0.8405], ["La", 0.142, 0.9749, 0.6715], ["O", 0.3199, 0.6621, 0.6421], ["Mg", 0.7558, 0.2468, 0.939], ["O", 0.2086, 0.5968, 0.7539], ["La", 0.3406, 0.4863, 0.9293], ["Mg", 0.8566, 0.344, 0.7196], ["Mg", 0.9973, 0.6533, 0.6603], ["La", 0.5904, 0.4952, 0.7456], ["O", 0.8231, 0.47, 0.747], ["Mg", 0.7594, 0.3948, 0.7872], ["O", 0.0619, 0.7618, 0.6965], ["O", 0.102, 0.727, 0.8978], ["Mg", 0.2752, 0.4622, 0.8446], ["O", 0.9302, 0.7053, 0.8349], ["Mg", 0.1108, 0.3281, 0.7176], ["Mg", 0.7037, 0.52, 0.6634], ["O", 0.0552, 0.0462, 0.8435], ["Mg", 0.3546, 0.5775, 0.7342], ["Mg", 0.8607, 0.9942, 0.8299], ["Mg", 0.2988, 0.0133, 0.8577], ["La", 0.2564, 0.1596, 0.7449], ["Mg", 0.8246, 0.8475, 0.6536], ["O", 0.3324, 0.162, 0.6444], ["Mg", 0.4719, 0.3667, 0.8719], ["Mg", 0.726, 0.3701, 0.8855], ["O", 0.1545, 0.3253, 0.6427], ["O", 0.3945, 0.9078, 0.8663], ["Mg", 0.1565, 0.4874, 0.6619], ["O", 0.0135, 0.5079, 0.6402], ["O", 0.4413, 0.4513, 0.8352], ["O", 0.5151, 0.0031, 0.642], ["O", 0.2081, 0.6078, 0.8479], ["O", 0.675, 0.157, 0.9002], ["La", 0.5349, 0.1719, 0.6814], ["Mg", 0.9991, 0.5712, 0.8391], ["La", 0.9984, 0.3422, 0.8902], ["O", 0.3818, 0.016, 0.7525], ["O", 0.4626, 0.1987, 0.8507], ["O", 0.6734, 0.1778, 0.7164], ["La", 0.3406, 0.345, 0.6724]]}, "structure_after_r2scan": {"lattice_angstrom": [[9.567, 5.524, 0.0], [-9.567, 5.524, 0.0], [0.0, 0.0, 46.595]], "sites_fractional": [["Ga", 0.0044, 0.5026, 0.6004], ["Ga", 0.1693, 0.8338, 0.601], ["Ga", 0.0016, 0.0044, 0.6003], ["Ga", 0.1667, 0.3329, 0.6026], ["Ga", 0.3313, 0.6682, 0.6018], ["Ga", 0.3346, 0.1673, 0.6039], ["Ga", 0.5063, 0.5053, 0.6043], ["Ga", 0.6625, 0.8318, 0.5997], ["Ga", 0.504, 0.0054, 0.6019], ["Ga", 0.6672, 0.3355, 0.6034], ["Ga", 0.8382, 0.6713, 0.6019], ["Ga", 0.8326, 0.1689, 0.6023], ["N", 0.1681, 0.6682, 0.5868], ["N", 0.3358, 0.0033, 0.5887], ["N", 0.1706, 0.1696, 0.5883], ["N", 0.337, 0.5016, 0.5897], ["N", 0.4975, 0.835, 0.5877], ["N", 0.5006, 0.3363, 0.5898], ["N", 0.6696, 0.6671, 0.5882], ["N", 0.8315, 0.0015, 0.5879], ["N", 0.6684, 0.1716, 0.5881], ["N", 0.8348, 0.5026, 0.5888], ["N", 0.003, 0.8366, 0.5879], ["N", 0.001, 0.3331, 0.5881], ["Ga", 0.1671, 0.667, 0.5458], ["Ga", 0.3339, 0.0009, 0.5468], ["Ga", 0.168, 0.1676, 0.5466], ["Ga", 0.3342, 0.5001, 0.5472], ["Ga", 0.4991, 0.8337, 0.5462], ["Ga", 0.5, 0.3338, 0.5474], ["Ga", 0.6668, 0.6659, 0.5464], ["Ga", 0.8331, 0.0007, 0.5462], ["Ga", 0.667, 0.1676, 0.5466], ["Ga", 0.8331, 0.5001, 0.5468], ["Ga", 0.0003, 0.8334, 0.5463], ["Ga", 0.0001, 0.3329, 0.5464], ["N", 0.0, 0.5, 0.5327], ["N", 0.1667, 0.8333, 0.5327], ["N", 0.0, 0.0, 0.5327], ["N", 0.1667, 0.3333, 0.5327], ["N", 0.3333, 0.6667, 0.5327], ["N", 0.3333, 0.1667, 0.5327], ["N", 0.5, 0.5, 0.5327], ["N", 0.6667, 0.8333, 0.5327], ["N", 0.5, 0.0, 0.5327], ["N", 0.6667, 0.3333, 0.5327], ["N", 0.8333, 0.6667, 0.5327], ["N", 0.8333, 0.1667, 0.5327], ["Ga", 0.0, 0.5, 0.4907], ["Ga", 0.1667, 0.8333, 0.4907], ["Ga", 0.0, 0.0, 0.4907], ["Ga", 0.1667, 0.3333, 0.4907], ["Ga", 0.3333, 0.6667, 0.4907], ["Ga", 0.3333, 0.1667, 0.4907], ["Ga", 0.5, 0.5, 0.4907], ["Ga", 0.6667, 0.8333, 0.4907], ["Ga", 0.5, 0.0, 0.4907], ["Ga", 0.6667, 0.3333, 0.4907], ["Ga", 0.8333, 0.6667, 0.4907], ["Ga", 0.8333, 0.1667, 0.4907], ["N", 0.1667, 0.6667, 0.4769], ["N", 0.3333, 1.0, 0.4769], ["N", 0.1667, 0.1667, 0.4769], ["N", 0.3333, 0.5, 0.4769], ["N", 0.5, 0.8333, 0.4769], ["N", 0.5, 0.3333, 0.4769], ["N", 0.6667, 0.6667, 0.4769], ["N", 0.8333, 1.0, 0.4769], ["N", 0.6667, 0.1667, 0.4769], ["N", 0.8333, 0.5, 0.4769], ["N", 0.0, 0.8333, 0.4769], ["N", 1.0, 0.3333, 0.4769], ["Ga", 0.1667, 0.6667, 0.4349], ["Ga", 0.3333, 1.0, 0.4349], ["Ga", 0.1667, 0.1667, 0.4349], ["Ga", 0.3333, 0.5, 0.4349], ["Ga", 0.5, 0.8333, 0.4349], ["Ga", 0.5, 0.3333, 0.4349], ["Ga", 0.6667, 0.6667, 0.4349], ["Ga", 0.8333, 1.0, 0.4349], ["Ga", 0.6667, 0.1667, 0.4349], ["Ga", 0.8333, 0.5, 0.4349], ["Ga", 0.0, 0.8333, 0.4349], ["Ga", 1.0, 0.3333, 0.4349], ["N", 0.0, 0.5, 0.4212], ["N", 0.1667, 0.8333, 0.4212], ["N", 0.0, 0.0, 0.4212], ["N", 0.1667, 0.3333, 0.4212], ["N", 0.3333, 0.6667, 0.4212], ["N", 0.3333, 0.1667, 0.4212], ["N", 0.5, 0.5, 0.4212], ["N", 0.6667, 0.8333, 0.4212], ["N", 0.5, 0.0, 0.4212], ["N", 0.6667, 0.3333, 0.4212], ["N", 0.8333, 0.6667, 0.4212], ["N", 0.8333, 0.1667, 0.4212], ["Ga", 0.0, 0.5, 0.3792], ["Ga", 0.1667, 0.8333, 0.3792], ["Ga", 0.0, 0.0, 0.3792], ["Ga", 0.1667, 0.3333, 0.3792], ["Ga", 0.3333, 0.6667, 0.3792], ["Ga", 0.3333, 0.1667, 0.3792], ["Ga", 0.5, 0.5, 0.3792], ["Ga", 0.6667, 0.8333, 0.3792], ["Ga", 0.5, 0.0, 0.3792], ["Ga", 0.6667, 0.3333, 0.3792], ["Ga", 0.8333, 0.6667, 0.3792], ["Ga", 0.8333, 0.1667, 0.3792], ["N", 0.1667, 0.6667, 0.3655], ["N", 0.3333, 1.0, 0.3655], ["N", 0.1667, 0.1667, 0.3655], ["N", 0.3333, 0.5, 0.3655], ["N", 0.5, 0.8333, 0.3655], ["N", 0.5, 0.3333, 0.3655], ["N", 0.6667, 0.6667, 0.3655], ["N", 0.8333, 1.0, 0.3655], ["N", 0.6667, 0.1667, 0.3655], ["N", 0.8333, 0.5, 0.3655], ["N", 0.0, 0.8333, 0.3655], ["N", 1.0, 0.3333, 0.3655], ["H", 0.3333, 1.0, 0.3436], ["H", 0.1667, 0.1667, 0.3436], ["H", 0.3333, 0.5, 0.3436], ["H", 0.5, 0.8333, 0.3436], ["H", 0.6667, 0.6667, 0.3436], ["H", 0.6667, 0.1667, 0.3436], ["H", 0.8333, 0.5, 0.3436], ["H", 0.0, 0.8333, 0.3436], ["H", 1.0, 0.3333, 0.3436], ["Ga", 0.9968, 0.4944, 0.0102], ["Ga", 0.1673, 0.8384, 0.9996], ["Ga", 0.9978, 0.9959, 0.0005], ["Ga", 0.1694, 0.3324, 0.9983], ["Ga", 0.3272, 0.6592, 0.0013], ["Ga", 0.3324, 0.1659, 0.9975], ["Ga", 0.5018, 0.5003, 0.9995], ["Ga", 0.6649, 0.832, 0.9998], ["Ga", 0.4984, 0.9998, 0.9979], ["Ga", 0.6595, 0.3229, 1.0], ["Ga", 0.8318, 0.6602, 0.9998], ["Ga", 0.8303, 0.1622, 0.9993], ["N", 0.1624, 0.6669, 0.0143], ["N", 0.3345, 0.0009, 0.0134], ["N", 0.1652, 0.1642, 0.0131], ["N", 0.3327, 0.4959, 0.0141], ["N", 0.4961, 0.8307, 0.0131], ["N", 0.4974, 0.3306, 0.0135], ["N", 0.6685, 0.6665, 0.014], ["N", 0.8324, 0.9983, 0.0139], ["N", 0.6653, 0.1612, 0.0139], ["N", 0.8277, 0.4926, 0.0143], ["N", 0.9969, 0.8291, 0.014], ["N", 0.0006, 0.3289, 0.0142], ["Ga", 0.1688, 0.6698, 0.0568], ["Ga", 0.3346, 0.0013, 0.055], ["Ga", 0.1673, 0.1663, 0.0549], ["Ga", 0.3335, 0.4988, 0.0555], ["Ga", 0.5004, 0.8343, 0.0551], ["Ga", 0.4986, 0.3325, 0.0551], ["Ga", 0.6665, 0.6669, 0.0554], ["Ga", 0.8331, 0.9994, 0.0555], ["Ga", 0.666, 0.1653, 0.0554], ["Ga", 0.8297, 0.4993, 0.0568], ["Ga", 0.9995, 0.833, 0.0556], ["Ga", 0.0004, 0.3294, 0.0565], ["N", 0.0, 0.5, 0.0695], ["N", 0.1667, 0.8333, 0.0695], ["N", 0.0, 0.0, 0.0695], ["N", 0.1667, 0.3333, 0.0695], ["N", 0.3333, 0.6667, 0.0695], ["N", 0.3333, 0.1667, 0.0695], ["N", 0.5, 0.5, 0.0695], ["N", 0.6667, 0.8333, 0.0695], ["N", 0.5, 0.0, 0.0695], ["N", 0.6667, 0.3333, 0.0695], ["N", 0.8333, 0.6667, 0.0695], ["N", 0.8333, 0.1667, 0.0695], ["Ga", 0.0, 0.5, 0.1115], ["Ga", 0.1667, 0.8333, 0.1115], ["Ga", 0.0, 0.0, 0.1115], ["Ga", 0.1667, 0.3333, 0.1115], ["Ga", 0.3333, 0.6667, 0.1115], ["Ga", 0.3333, 0.1667, 0.1115], ["Ga", 0.5, 0.5, 0.1115], ["Ga", 0.6667, 0.8333, 0.1115], ["Ga", 0.5, 0.0, 0.1115], ["Ga", 0.6667, 0.3333, 0.1115], ["Ga", 0.8333, 0.6667, 0.1115], ["Ga", 0.8333, 0.1667, 0.1115], ["N", 0.1667, 0.6667, 0.1252], ["N", 0.3333, 1.0, 0.1252], ["N", 0.1667, 0.1667, 0.1252], ["N", 0.3333, 0.5, 0.1252], ["N", 0.5, 0.8333, 0.1252], ["N", 0.5, 0.3333, 0.1252], ["N", 0.6667, 0.6667, 0.1252], ["N", 0.8333, 1.0, 0.1252], ["N", 0.6667, 0.1667, 0.1252], ["N", 0.8333, 0.5, 0.1252], ["N", 0.0, 0.8333, 0.1252], ["N", 1.0, 0.3333, 0.1252], ["Ga", 0.1667, 0.6667, 0.1672], ["Ga", 0.3333, 1.0, 0.1672], ["Ga", 0.1667, 0.1667, 0.1672], ["Ga", 0.3333, 0.5, 0.1672], ["Ga", 0.5, 0.8333, 0.1672], ["Ga", 0.5, 0.3333, 0.1672], ["Ga", 0.6667, 0.6667, 0.1672], ["Ga", 0.8333, 1.0, 0.1672], ["Ga", 0.6667, 0.1667, 0.1672], ["Ga", 0.8333, 0.5, 0.1672], ["Ga", 0.0, 0.8333, 0.1672], ["Ga", 1.0, 0.3333, 0.1672], ["N", 0.0, 0.5, 0.181], ["N", 0.1667, 0.8333, 0.181], ["N", 0.0, 0.0, 0.181], ["N", 0.1667, 0.3333, 0.181], ["N", 0.3333, 0.6667, 0.181], ["N", 0.3333, 0.1667, 0.181], ["N", 0.5, 0.5, 0.181], ["N", 0.6667, 0.8333, 0.181], ["N", 0.5, 0.0, 0.181], ["N", 0.6667, 0.3333, 0.181], ["N", 0.8333, 0.6667, 0.181], ["N", 0.8333, 0.1667, 0.181], ["Ga", 0.0, 0.5, 0.223], ["Ga", 0.1667, 0.8333, 0.223], ["Ga", 0.0, 0.0, 0.223], ["Ga", 0.1667, 0.3333, 0.223], ["Ga", 0.3333, 0.6667, 0.223], ["Ga", 0.3333, 0.1667, 0.223], ["Ga", 0.5, 0.5, 0.223], ["Ga", 0.6667, 0.8333, 0.223], ["Ga", 0.5, 0.0, 0.223], ["Ga", 0.6667, 0.3333, 0.223], ["Ga", 0.8333, 0.6667, 0.223], ["Ga", 0.8333, 0.1667, 0.223], ["N", 0.1667, 0.6667, 0.2367], ["N", 0.3333, 1.0, 0.2367], ["N", 0.1667, 0.1667, 0.2367], ["N", 0.3333, 0.5, 0.2367], ["N", 0.5, 0.8333, 0.2367], ["N", 0.5, 0.3333, 0.2367], ["N", 0.6667, 0.6667, 0.2367], ["N", 0.8333, 1.0, 0.2367], ["N", 0.6667, 0.1667, 0.2367], ["N", 0.8333, 0.5, 0.2367], ["N", 0.0, 0.8333, 0.2367], ["N", 1.0, 0.3333, 0.2367], ["H", 0.3333, 1.0, 0.2586], ["H", 0.1667, 0.1667, 0.2586], ["H", 0.3333, 0.5, 0.2586], ["H", 0.5, 0.8333, 0.2586], ["H", 0.6667, 0.6667, 0.2586], ["H", 0.6667, 0.1667, 0.2586], ["H", 0.8333, 0.5, 0.2586], ["H", 0.0, 0.8333, 0.2586], ["H", 1.0, 0.3333, 0.2586], ["O", 0.51, 0.838, 0.6881], ["O", 0.1633, 0.329, 0.9591], ["O", 0.9953, 0.3408, 0.6883], ["O", 0.8269, 0.983, 0.6824], ["Mg", 0.1374, 0.1562, 0.881], ["O", 0.6996, 0.9979, 0.7577], ["Mg", 0.6698, 0.9855, 0.6586], ["La", 0.6788, 0.6374, 0.8314], ["O", 0.7114, 0.9397, 0.857], ["O", 0.208, 0.0371, 0.8974], ["O", 0.8797, 0.4302, 0.9172], ["O", 0.8232, 0.1704, 0.6421], ["O", 0.9796, 0.1401, 0.9041], ["O", 0.8135, 0.8103, 0.9072], ["Mg", 0.1646, 0.1912, 0.81], ["O", 0.8381, 0.1417, 0.8119], ["Mg", 0.3542, 0.8493, 0.6588], ["Mg", 0.4941, 0.318, 0.8137], ["O", 0.2712, 0.3802, 0.7459], ["O", 0.9927, 0.006, 0.6395], ["O", 0.605, 0.2074, 0.7926], ["O", 0.4638, 0.3114, 0.7117], ["O", 0.0586, 0.7683, 0.7558], ["La", 0.698, 0.9413, 0.9038], ["Mg", 0.1532, 0.994, 0.9418], ["O", 0.0504, 0.0846, 0.7752], ["O", 0.4641, 0.7515, 0.9101], ["Mg", 0.653, 0.4698, 0.9433], ["La", 0.6867, 0.8635, 0.719], ["Mg", 0.0223, 0.5785, 0.7639], ["Mg", 0.8144, 0.8022, 0.9479], ["O", 0.6959, 0.5115, 0.8656], ["O", 0.9599, 0.4887, 0.8], ["Mg", 0.4785, 0.6757, 0.6621], ["O", 0.8414, 0.4873, 0.6864], ["O", 0.6532, 0.31, 0.961], ["Mg", 0.859, 0.3541, 0.6593], ["O", 0.5495, 0.3538, 0.9095], ["O", 0.6486, 0.8182, 0.6391], ["La", 0.0244, 0.869, 0.796], ["Mg", 0.154, 0.4185, 0.7729], ["O", 0.8487, 0.1747, 0.9604], ["O", 0.5025, 0.994, 0.9583], ["O", 0.327, 0.1895, 0.7926], ["O", 0.3053, 0.6496, 0.9626], ["O", 0.1803, 0.5421, 0.9102], ["O", 0.3358, 0.9731, 0.6897], ["O", 0.6461, 0.484, 0.7923], ["La", 0.9803, 0.8201, 0.8795], ["O", 0.7239, 0.6572, 0.7074], ["O", 0.3196, 0.1484, 0.9585], ["O", 0.2379, 0.9176, 0.8202], ["O", 0.1708, 0.8202, 0.6404], ["Mg", 0.6085, 0.8458, 0.7852], ["O", 0.5139, 0.5067, 0.9607], ["La", 0.0698, 0.6225, 0.9405], ["Mg", 0.9803, 0.1649, 0.6645], ["Mg", 0.9578, 0.3325, 0.8189], ["Mg", 0.3265, 0.8047, 0.8306], ["O", 0.3187, 0.5325, 0.6913], ["O", 0.5285, 0.5249, 0.6454], ["Mg", 0.3954, 0.0444, 0.794], ["Mg", 0.2914, 0.7272, 0.8875], ["Mg", 0.0017, 0.1586, 0.9455], ["O", 0.9871, 0.9838, 0.9601], ["O", 0.1582, 0.8409, 0.9605], ["Mg", 0.8921, 0.6358, 0.7161], ["Mg", 0.4763, 0.8105, 0.95], ["Mg", 0.6024, 0.1077, 0.7543], ["O", 0.1458, 0.3583, 0.8131], ["O", 0.6766, 0.3469, 0.6431], ["O", 0.975, 0.3028, 0.7509], ["O", 0.8507, 0.6888, 0.6427], ["O", 0.5304, 0.681, 0.7531], ["O", 0.8275, 0.6399, 0.9602], ["O", 0.782, 0.844, 0.8019], ["O", 0.8794, 0.3778, 0.8536], ["O", 0.2643, 0.3594, 0.8802], ["O", 0.4892, 0.9051, 0.8061], ["La", 0.2599, 0.8186, 0.7283], ["O", 0.662, 0.8327, 0.9603], ["La", 0.4554, 0.1242, 0.9226], ["Mg", 0.8896, 0.1218, 0.772], ["O", 0.1381, 0.1693, 0.699], ["La", 0.6258, 0.0907, 0.8405], ["La", 0.1408, 0.9749, 0.671], ["O", 0.321, 0.6673, 0.6415], ["Mg", 0.7645, 0.2566, 0.9384], ["O", 0.2032, 0.5985, 0.7519], ["La", 0.3476, 0.4932, 0.9286], ["Mg", 0.8622, 0.3517, 0.7197], ["Mg", 0.9999, 0.6534, 0.6597], ["La", 0.592, 0.5028, 0.7446], ["O", 0.8309, 0.4841, 0.7463], ["Mg", 0.7633, 0.4003, 0.7858], ["O", 0.0649, 0.7601, 0.696], ["O", 0.1095, 0.7363, 0.8978], ["Mg", 0.2824, 0.4713, 0.8433], ["O", 0.9376, 0.7133, 0.8346], ["Mg", 0.0953, 0.3066, 0.7187], ["Mg", 0.7046, 0.5244, 0.664], ["O", 0.0593, 0.0545, 0.8428], ["Mg", 0.3492, 0.5754, 0.7327], ["Mg", 0.8625, 0.0003, 0.8304], ["Mg", 0.3055, 0.0227, 0.8581], ["La", 0.2612, 0.1618, 0.7446], ["Mg", 0.8213, 0.845, 0.6546], ["O", 0.3313, 0.1636, 0.6439], ["Mg", 0.4806, 0.3755, 0.8712], ["Mg", 0.7343, 0.379, 0.8853], ["O", 0.1561, 0.3267, 0.6423], ["O", 0.4004, 0.9167, 0.8671], ["Mg", 0.1609, 0.49, 0.6618], ["O", 0.0157, 0.5077, 0.6398], ["O", 0.448, 0.458, 0.8345], ["O", 0.5165, 0.0078, 0.6415], ["O", 0.2129, 0.6148, 0.8479], ["O", 0.6796, 0.1659, 0.9], ["La", 0.5393, 0.1771, 0.6813], ["Mg", 0.0041, 0.5781, 0.8383], ["La", 0.0106, 0.3556, 0.889], ["O", 0.3895, 0.0233, 0.7524], ["O", 0.4692, 0.2072, 0.8504], ["O", 0.6794, 0.1836, 0.716], ["La", 0.3417, 0.3466, 0.6724]]}, "definitions": "The barrier for holes is the channel's valence edge less the insulator's, and that for electrons is the insulator's conduction edge less the channel's. By our own rule, the glass's valence edge passes over one filled level for every 20 anions, which in oxides usually puts it 0.2 to 0.7 eV under the highest, and with nitrogen can put it further. Its conduction edge passes over up to as many empty levels that are spread over fewer than ten atoms.", "run_times": ["r²SCAN and HSE06 on the channel's crystal (4 atoms): 11 s on 16 vCPUs (Intel Xeon).", "melt, quench and vibrations of the glass with PET-MAD, 6 runs (114 atoms): 1,351 to 1,488 s each on 4 vCPUs (Intel Xeon).", "r²SCAN relaxation of the glass in the DFT code, 6 runs (114 atoms): 117 to 315 s each on 16 vCPUs (AMD EPYC, Intel Xeon).", "levels of the glass in the DFT code, once with HSE06 and twice with dielectric-dependent PBE0, 6 runs (114 atoms): 293 to 577 s each on 16 vCPUs (AMD EPYC, Intel Xeon).", "melt and quench of the insulator on the channel with PET-MAD, 10 runs (293 atoms): 881 to 1,518 s each on 16 vCPUs (AMD EPYC, Intel Xeon).", "r²SCAN relaxation of the stack in the DFT code, 10 runs (383 atoms): 364 to 994 s each on 16 vCPUs (AMD EPYC, Intel Xeon)."]}